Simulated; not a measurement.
{"formula": "TlSnBr5", "space_group": "C2/c", "property": "Mössbauer parameters", "of": {"nucleus": "119Sn"}, "method": {"name": "r²SCAN+rVV10", "program": "dft", "known_error": "In our tests its isomer shifts missed 27 measured ones by 0.12 mm/s on average, and its splittings were typically a quarter off, and too large for tin(II)."}, "notes": ["The parameters are for atoms at rest. Velocities are for the γ ray of 23.87 keV. The splitting has the sign of eQVzz, for the excited level's tabulated quadrupole moment Q of −132 mb (Stone, IAEA, INDC(NDS)-0833, 2021).", "The isomer shift is against CaSnO₃ or SnO₂, from the density at the nucleus by a straight line that is fitted to the measured shifts of 27 sites. How well it ranks similar crystals hasn't been tested.", "Spin–orbit coupling is left out, which can move the gradients at and beside Tl and Sn. In our tests it moved some heavy elements' by next to nothing, and Bi's in Bi₂Se₃ by over half.", "The remaining notes are on the crystal's structure and ground state.", "Without spin–orbit coupling, the gap in r²SCAN+rVV10 of a halide of Tl or Pb is typically about 10% too narrow."], "values": {"sites": {"Sn": {"isomer_shift_mm_per_s": 1.15, "quadrupole_splitting_mm_per_s": -1.29, "Vzz_1e21_V_per_m2": 15.3, "asymmetry": 0.36, "Vzz_axis": "towards a neighbouring Br"}}}, "structure": {"cell": {"a": 8.45, "b": 11.497, "c": 9.828, "beta": 103.18}, "sites": [["Tl", "4e", 0, 0.4002, 0.25], ["Sn", "4a", 0, 0, 0], ["Br", "4e", 0, 0.1061, 0.25], ["Br", "8f", 0.1185, 0.1905, 0.614], ["Br", "8f", 0.2087, 0.4182, 0.9829]], "relaxed_in": "r²SCAN+rVV10", "starting_structure": "a calculated one from the Alexandria database"}, "ground_state": {"method": "r²SCAN+rVV10", "program": "dft", "energy_above_hull_meV_per_atom": 58, "magnetic_order": "none"}, "notes_on_the_results": {"notes": ["By Löwdin's projections, Sn's valence shell holds 1.19 s and 1.88 p electrons, of which the p orbital along the axis of Vzz holds 0.60 electrons, and the two across it 0.64 each on average. These counts move charge from anions to cations, so they compare only between sites with like neighbours, and to about 0.03 electron. In our tests an imbalance of under 0.2 electron followed the gradient poorly. In a few test crystals an s electron was worth about +3.6 mm/s of shift, and a p electron −0.4."]}, "run_times": {"this_property": ["r²SCAN+rVV10 single point with electric field gradients (14 atoms, 96 k-points): 17 s on 16 vCPUs (Intel Xeon).", "r²SCAN+rVV10 single point (14 atoms, 96 k-points): 19 s on 16 vCPUs (Intel Xeon).", "Together these used 9.6 vCPU-minutes."]}}